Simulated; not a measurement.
{"formula": "Sc2S3", "space_group": "C2/m", "property": "electric field gradients and quadrupole couplings", "method": {"name": "r²SCAN", "program": "dft", "known_error": "In our tests on 74 crystals, 83 quadrupole couplings of various elements lay typically 10% from the measured ones, and within 25% four times in five, though small ones can be far off."}, "notes": ["The gradients are for atoms at rest. Vzz is the tensor's principal value of largest size. A coupling is the size of eQVzz/h, for the isotope's tabulated quadrupole moment Q (Stone, IAEA, INDC(NDS)-0833, 2021). A site's number counts its element's sites in the structure's order.", "The remaining notes are on the crystal's structure and ground state.", "The gap in r²SCAN is typically 20 to 30% too narrow, by our tests."], "structure": {"cell": {"a": 6.404, "b": 11.076, "c": 6.37, "beta": 109.55}, "sites": [["Sc", "2a", 0, 0, 0], ["Sc", "2d", 0, 0.5, 0.5], ["Sc", "4g", 0, 0.3328, 0], ["S", "4i", 0.2622, 0, 0.7556], ["S", "8j", 0.2487, 0.338, 0.7595]], "relaxed_in": "r²SCAN", "starting_structure": "a calculated one from the Materials Project"}, "values": {"sites": {"Sc1": {"Vzz_1e21_V_per_m2": 3.29, "asymmetry": 0.04, "Vzz_axis": "towards a neighbouring S", "isotope": "45Sc", "quadrupole_coupling_size_MHz": 17.5, "highest_NQR_line_MHz": 3.75}, "Sc2": {"Vzz_1e21_V_per_m2": -0.53, "asymmetry": 0.3, "Vzz_axis": "towards a neighbouring S", "isotope": "45Sc", "quadrupole_coupling_size_MHz": 2.82, "highest_NQR_line_MHz": 0.6}, "Sc3": {"Vzz_1e21_V_per_m2": -1.57, "asymmetry": 0.14, "Vzz_axis": "towards a neighbouring S", "isotope": "45Sc", "quadrupole_coupling_size_MHz": 8.37, "highest_NQR_line_MHz": 1.79}, "S1": {"Vzz_1e21_V_per_m2": 1.92, "asymmetry": 0.67, "isotope": "33S", "quadrupole_coupling_size_MHz": 3.23, "highest_NQR_line_MHz": 1.73}, "S2": {"Vzz_1e21_V_per_m2": 2.1, "asymmetry": 0.2, "isotope": "33S", "quadrupole_coupling_size_MHz": 3.53, "highest_NQR_line_MHz": 1.77}}}, "ground_state": {"method": "r²SCAN", "program": "dft", "energy_above_hull_meV_per_atom": 0, "magnetic_order": "none"}, "run_times": {"this_property": ["r²SCAN single point with electric field gradients (10 atoms, 192 k-points): 7 s on 4 vCPUs (AMD EPYC)."]}}